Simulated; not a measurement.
{"formula": "GdTaO4", "space_group": "C2/c", "property": "core-level shift in X-ray photoemission", "of": {"line": "Ta 4f", "reference": "tantalum, in space group 229"}, "method": {"name": "r²SCAN without spin–orbit coupling, with a core electron taken out of one atom in a supercell of 72 atoms, and the valence electrons relaxed (ΔSCF). Our own script subtracts the reference crystal's result", "program": "VASP 6.6.1, with our DFT code and pydefect 0.10.1 for a charged supercell's images", "known_error": "Our only tests on magnets were ten lines of Fe, Co, Ni, NiO, Co₃Sn₂S₂, CuBi₂O₄ and VN (to which r²SCAN gives moments), of which divalent Cu's lay 1.5 eV below the measured one, and the others from 0.7 below to 0.4 above, while in ionic oxides without moments most lines were about 1 eV too high."}, "notes": ["The hole leaves the supercell charged. The screening part includes a correction of +0.44 eV for its periodic images, with the electrons' permittivity of 4.7 to 5.2 that our DFT code gives in PBEsol.", "Counted from the valence band's top, as the known error's measurements of such crystals are too, a shift tells as much of that top as of the atom's charge. Counted from the Fermi level, as most spectra are, the line would lie higher by up to that top's real distance from the conduction band. The top is r²SCAN's, whose error differs between kinds of state, so a small shift between two crystals with unlike tops may be the functional's.", "The f states of Gd are treated as ordinary bands, without spin–orbit coupling or a correction for their correlation. If they lie at the valence band's top, the energy, which is counted from there, is less sure than usual.", "A positive shift is a higher binding energy than the reference's. The initial-state part is from the level's depth in the ground state, and the screening part is positive where the hole is screened less well than in the reference. Satellites, vibrations and surfaces are left out.", "The level's depth is from the crystal's own cell, and the screening part from two runs of the supercell with the same settings, with the hole and without. There the hole's atom is a species of its own, and the others may have softer PAW files.", "The reference was calculated at its measured structure.", "The remaining notes are on the crystal's structure and ground state.", "In a wide-gap oxide of Ti, V, Nb, Ta, Mo or W, the gap in r²SCAN is typically 0 to 15% below the measured edge of absorption, by our tests.", "r²SCAN can choose the wrong magnetic order, or give one to a crystal that really has none."], "structure": {"cell": {"a": 7.053, "b": 11.089, "c": 5.087, "beta": 130.35}, "sites": [["Gd", "4e", 0, 0.1317, 0.25], ["Ta", "4e", 0, 0.6006, 0.25], ["O", "8f", 0.1547, 0.2916, 0.6608], ["O", "8f", 0.2394, 0.4685, 0.2074]], "relaxed_in": "r²SCAN", "starting_structure": "a calculated one from the Materials Project"}, "values": {"binding_energy_from_the_valence_band_top_eV": 23.28, "binding_energy_shift_eV": 1.68, "initial_state_part_eV": -0.24, "screening_part_eV": 1.91, "counted_from": "the valence band's top", "reference_counted_from": "the Fermi level"}, "ground_state": {"method": "r²SCAN", "program": "our DFT code", "energy_above_hull_meV_per_atom": 0, "magnetic_order": "antiferromagnetic"}, "notes_on_the_results": {"notes": ["The spins were started in the crystal's antiferromagnetic order. The reference, tantalum, is calculated with no moments allowed, so any shift includes what the moments themselves do."]}, "run_times": {"this_property": ["Our DFT code, PBEsol DFPT permittivity and Born charges with their ground state (12 atoms, 60 k-points, 72-point k-mesh for the field's response in a reduced basis, 192-point k-mesh for the sum of the electric susceptibility, spin-polarised): 86 s on 16 vCPUs (AMD EPYC).", "pydefect, image-charge correction: 2 s on 4 vCPUs (AMD EPYC).", "Its runs, timed or not, include those on its reference."]}}